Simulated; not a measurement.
{"reaction": "[Cu(H₂O)₆]²⁺ + C₂H₈N₂ ⇌ [Cu(C₂H₈N₂)(H₂O)₃]²⁺ + 3 H₂O", "what": "Binding of C₂H₈N₂, to give Cu(II) with 1 × ethylenediamine, at a net charge of +2", "ligand": {"name": "ethylenediamine", "as_a_neutral_molecule": "C₂H₈N₂", "SMILES_without_its_movable_protons,_and_with_its_donors_numbered": "[NH2:1]CC[NH2:2]"}, "about": "An equilibrium in water at 25 °C and infinite dilution, of the sort that decides what wet etches, cleans and polishes dissolve and keep in solution. A complex here has one central atom, and is given in its lowest form found, with whatever number of bound waters that has. Ions and ligands are crossed to fill series, so many of these species would really precipitate, polymerise or react further, or form too slowly to be seen, and none of that is considered.", "series": ["Binding of C₂H₈N₂, to give M(II) with 1 × ethylenediamine, at a net charge of +2", "Binding of L, with a charge of 0, to give Cu(II) with 1 × L, at a net charge of +2", "Binding of C₂H₈N₂, to give Cu(II) with n × ethylenediamine, at a net charge of +2"], "method": {"solvent": "There are two models of the water, both inside a continuum. The fuller one gives each solute 12 explicit outer waters, beyond any that are bound to its centre. The other has no outer waters. The continuum has no hydrogen bonds, and hydrates small or highly charged ions too weakly, so without outer waters a reaction that neutralises charge is often too favourable by many powers of ten.", "structures": "The learned potential OrbMol-v2, with a cheap continuum and corrections from DFT, searched the number of bound waters, the donors, the protons' places, the shape and the conformation. The lowest forms were then relaxed in B3LYP-D4 by PySCF, in C-PCM water with SMD's radii, with def2-SVP on H to F, def2-TZVP on heavier atoms (less the main groups' f functions), and diffuse functions on N, chalcogens and halogens. They were ranked by their free energy in ωB97M-V, the main method, less 8 kJ/mol for each bound water, which is our estimate of its gain from outer waters. The lowest was given outer waters, as were any close second and any likely form with one or two more bound waters, which may last only among outer ones. The lowest of those was then taken, by that method and the potential's vibrations, or by DFT's own where those were in doubt. It's used in every method. The model with no outer waters uses the form from which that cluster was begun, which needn't be its own lowest. Except under its clusters, a species is described below as it is with no outer waters.", "outer_waters": "The learned potential searched about 250 arrangements of the outer waters on that form, and B3LYP-D4 relaxed the whole of the likeliest cluster in which the solute keeps its protons and ligands. Its vibrations are from one-sided differences of DFT's forces, less the potential's estimate of their anharmonic error. A solute X has the chemical potential of X(H₂O)₁₂, less that of (H₂O)₁₂ at a twelfth of the liquid's concentration. One minimum so stands for the liquid's many arrangements. Bound waters may come off as it relaxes, which leaves more than 12 outer ones, and those further ones are subtracted at water's own chemical potential. The solute's conformation isn't searched again among the waters, so it may keep an inner hydrogen bond that they would really open. A free ligand, or an ion with only water's ligands, usually has the mean of two or three independent searches. Any CCSD(T) value with outer waters is ωB97M-V's, plus what CCSD(T) changes in the reaction without them, in which each proton is for this counted as H₃O⁺ less H₂O. There is none if a species has another form among the waters.", "free_energies": "All methods share the terms for nuclear motion: a rigid rotor with B3LYP-D4's unscaled harmonic vibrations, from differences of its forces, with Grimme's free-rotor entropy for modes under about 100 cm⁻¹. Small imaginary wavenumbers, which waters' nearly free turns often give, count as real. The terms include the spin's multiplicity and the symmetry number, which for a complex and its clusters is that of its donors on the nearest ideal polyhedron, halved if it's chiral and its ligand isn't. A linear complex has the whole molecule's, if that is larger. Other forms, conformers and orbital degeneracy aren't counted. Solutes are at 1 mol/L, and water is the pure liquid.", "energies": "Final energies are single points by PySCF, in the def2-TZVPD basis with density fitting, in SMD's continuum of water at 25 °C, with SMD18's radii for Br and I and at least 2 Å for each metal. Elements past Kr have def2's scalar-relativistic core potentials, and there is no other relativity, no spin–orbit coupling and no counterpoise correction. The second continuum is C-PCM, with 1.2 times the van der Waals radii (1.32 Å for H, and at least 2.4 Å for metals) and no surface tensions. The values in a vacuum are on the same structures. There most ions with two or more negative charges don't bind their last electrons, which only the basis holds in. Open shells are unrestricted. Several fillings of the centre's open shell were tried where its levels lie close.", "water": "With outer waters, a water molecule's chemical potential is the step from (H₂O)₁₂ to (H₂O)₁₃, by the means of about 16 searches of each. Without them, it's that of one molecule in the continuum, at 55.34 mol/L.", "properties": "Charges, spins and Wiberg's bond orders are of ωB97M-V's orbitals in SMD, in intrinsic atomic orbitals that are built on the free atoms' Hartree–Fock orbitals. The frontier levels are that calculation's too, where the lowest empty one is often a diffuse state, and the dipole is about the centre of mass.", "tests": "Of 464 species that were searched again with twice the starts, 13 came out over 14 kJ/mol lower with outer waters, which is 2.5 powers of ten in a constant, and 13 as much higher. The largest fall was 25 kJ/mol. Of 925 searches of outer waters on ions that had several, 1 ended over 25 kJ/mol above their middle one, or the lower of two. Such a stray is left out, but wouldn't be noticed in a complex with a ligand, which nearly always has only one. In 189 reactions with no outer waters, ωB97M-V/def2-QZVPPD was 2.9 kJ/mol from the main method on average (4.2% of their free energies' mean size). In 189 reactions with no outer waters, ωB97M-V by Psi4 was 0.9 kJ/mol from the main method on average (1.3% of their free energies' mean size).", "runs": "The runs below include those on rival forms, whose warnings needn't apply to the forms that are used."}, "doubts": ["Some of these results are doubtful; see the notes after them."], "results": [{"model": "with 12 outer waters", "equation": "[Cu(H₂O)₆]²⁺ + C₂H₈N₂ ⇌ [Cu(C₂H₈N₂)(H₂O)₃]²⁺ + 3 H₂O", "known_error": "Against 553 binding constants that were measured, or follow from measured constants, ωB97M-V's values with 12 outer waters were 2.5 powers of ten off on average (50% of their mean size), with a mean error of +1.8. The other methods' average misses were: PBE0-D3(BJ) 3.3, r²SCAN-D4 2.9, CCSD(T) 2.5 (on 131). Between like-charged cases that differ only in the ion or the ligand, the 2741 changes were off by 67% of their measured mean size, and 92% of the 1754 of a power of ten or more had the right sign. Within one oxidation state, the 2708 changes were off by 67% of their measured mean size, and 92% of the 1736 of a power of ten or more had the right sign. The check of ωB97M-V, whose marks were 2 powers of ten, 50% and 85%, was missed. For the 172 with a ligand that we class, like this one, as binding by two donors, the mean error was +2.3, with a standard deviation of 1.8. For the 78 with this case's charges, the mean error was +2.4, with a standard deviation of 1.8. For the 59 with this ion, the mean error was +2.8, with a standard deviation of 2.0. For the 21 with this ligand, the mean error was +2.8, with a standard deviation of 1.6.", "scatter": "Independent searches of one solute's outer waters scatter by about 6 kJ/mol, which here is a standard deviation of about 1.3 in the value.", "log₁₀ K of binding": {"ωB97M-V": 14.0, "PBE0-D3(BJ)": 17.1, "r²SCAN-D4": 15.4}, "agreement": "The 3 methods agree in sign, and span 3.1, or 22% of ωB97M-V's value. They share the structures and the model of the water, whose errors aren't in that spread."}, {"model": "with no outer waters", "equation": "[Cu(H₂O)₆]²⁺ + C₂H₈N₂ ⇌ [Cu(C₂H₈N₂)(H₂O)₃]²⁺ + 3 H₂O", "known_error": "Against 553 binding constants that were measured, or follow from measured constants, ωB97M-V's values with no outer waters were 9.3 powers of ten off on average (185% of their mean size), with a mean error of +9.3. The other methods' average misses were: PBE0-D3(BJ) 10.0, r²SCAN-D4 10.1, LC-ωPBE-D3(BJ) 10.4, CCSD(T) 9.1 (on 188). Between like-charged cases that differ only in the ion or the ligand, the 2741 changes were off by 121% of their measured mean size, and 93% of the 1754 of a power of ten or more had the right sign. Within one oxidation state, the 2708 changes were off by 120% of their measured mean size, and 93% of the 1736 of a power of ten or more had the right sign. The check of ωB97M-V, whose marks were 2 powers of ten, 50% and 85%, was missed. For the 172 with a ligand that we class, like this one, as binding by two donors, the mean error was +9.8, with a standard deviation of 4.6. For the 78 with this case's charges, the mean error was +4.3, with a standard deviation of 3.5. For the 59 with this ion, the mean error was +9.6, with a standard deviation of 5.4. For the 21 with this ligand, the mean error was +5.5, with a standard deviation of 1.2.", "log₁₀ K of binding": {"ωB97M-V": 18.2, "PBE0-D3(BJ)": 20.2, "r²SCAN-D4": 19.8, "LC-ωPBE-D3(BJ)": 22.7}, "agreement": "The 4 methods agree in sign, and span 4.5, or 25% of ωB97M-V's value. They share the structures and the model of the water, whose errors aren't in that spread.", "in_another_continuum": {"ωB97M-V in C-PCM": 20.0}}], "free_energy's_parts_kJ_per_mol": {"ωB97M-V energy in a vacuum": -72.2, "ωB97M-V SMD solvation": 3.0, "B3LYP-D4 nuclear motion, with spin and symmetry": -34.5, "total with no outer waters": -103.6, "ωB97M-V change to the model with outer waters": 23.5, "total with 12 outer waters": -80.1}, "species": [{"species": "[Cu(H₂O)₆]²⁺", "spin": "doublet", "spins_tried": ["doublet"], "ωB97M-V_⟨S²⟩": 0.751, "coordination_number": 6, "shape": "octahedral", "bonds_to_the_centre": [{"donor": "H₂O", "B3LYP-D4_lengths_Å": [2.022, 2.025, 2.027, 2.028, 2.302, 2.309], "ωB97M-V_bond_orders": [0.18, 0.18, 0.18, 0.18, 0.07, 0.07]}], "ωB97M-V_charges_e": {"Cu": 1.49, "H₂O, on average": 0.09}, "ωB97M-V_spin_on_the_centre": 0.81, "most_positive_proton": {"on": "O", "ωB97M-V_charge_e": 0.442, "B3LYP-D4_bond_length_Å": 0.973}, "ωB97M-V_levels_eV": {"highest filled": -11.1, "lowest empty": -1.126}, "ωB97M-V_dipole_D": 3.8, "ωB97M-V_SMD_solvation_energy_kJ_per_mol": -919.8, "B3LYP-D4_zero_point_energy_kJ_per_mol": 385.2, "B3LYP-D4_symmetric_stretch_of_the_bonds_to_the_centre_cm⁻¹": 373, "symmetry_number": 24, "searched": {"relaxations by the learned potential": 264, "constitutions ranked by DFT": 8, "forms that DFT began to relax": 6}, "other_forms": [{"form": "[Cu(H₂O)₅]²⁺", "spin": "doublet", "shape": "square pyramidal", "donors": {"H₂O": 5}, "free_energy_above_it_with_no_outer_waters_kJ_per_mol": {"ωB97M-V": 5.5, "PBE0-D3(BJ)": 2.9, "r²SCAN-D4": 5.8, "LC-ωPBE-D3(BJ)": -0.2}}, {"form": "[Cu(H₂O)₄]²⁺", "spin": "doublet", "shape": "square planar", "donors": {"H₂O": 4}, "free_energy_above_it_with_no_outer_waters_kJ_per_mol": {"ωB97M-V": 33.1, "PBE0-D3(BJ)": 29.0, "r²SCAN-D4": 35.6, "LC-ωPBE-D3(BJ)": 23.6}}], "its_clusters_with_outer_waters": [{"hydrogen_bonds_given_to_the_outer_waters": 12, "hydrogen_bonds_taken_from_them": 5, "ωB97M-V_charge_on_them_e": 0.58, "B3LYP-D4_bonds_to_the_centre_Å": {"H₂O": [2.018, 2.023, 2.03, 2.035, 2.403, 2.435]}, "ωB97M-V_chemical_potential_less_that_with_no_outer_waters_kJ_per_mol": -25.5}, {"hydrogen_bonds_given_to_the_outer_waters": 12, "hydrogen_bonds_taken_from_them": 4, "ωB97M-V_charge_on_them_e": 0.6, "B3LYP-D4_bonds_to_the_centre_Å": {"H₂O": [1.963, 1.994, 2.066, 2.082, 2.33, 2.508]}, "ωB97M-V_chemical_potential_less_that_with_no_outer_waters_kJ_per_mol": -27.8}, {"hydrogen_bonds_given_to_the_outer_waters": 12, "hydrogen_bonds_taken_from_them": 4, "ωB97M-V_charge_on_them_e": 0.62, "B3LYP-D4_bonds_to_the_centre_Å": {"H₂O": [2.004, 2.019, 2.022, 2.033, 2.425, 2.428]}, "ωB97M-V_chemical_potential_less_that_with_no_outer_waters_kJ_per_mol": -25.9}]}, {"species": "C₂H₈N₂", "spin": "singlet", "most_positive_proton": {"on": "N", "ωB97M-V_charge_e": 0.289, "B3LYP-D4_bond_length_Å": 1.022}, "ωB97M-V_most_negative_donor's_charge_e": -0.72, "ωB97M-V_levels_eV": {"highest filled": -8.885, "lowest empty": 1.43}, "ωB97M-V_dipole_D": 0.48, "ωB97M-V_SMD_solvation_energy_kJ_per_mol": -39.3, "B3LYP-D4_zero_point_energy_kJ_per_mol": 288.7, "symmetry_number": 2, "searched": {"relaxations by the learned potential": 132, "constitutions ranked by DFT": 1, "forms that DFT began to relax": 5}, "its_clusters_with_outer_waters": [{"hydrogen_bonds_given_to_the_outer_waters": 0, "hydrogen_bonds_taken_from_them": 2, "ωB97M-V_charge_on_them_e": -0.24, "ωB97M-V_chemical_potential_less_that_with_no_outer_waters_kJ_per_mol": 13.5}, {"hydrogen_bonds_given_to_the_outer_waters": 1, "hydrogen_bonds_taken_from_them": 2, "ωB97M-V_charge_on_them_e": -0.2, "ωB97M-V_chemical_potential_less_that_with_no_outer_waters_kJ_per_mol": 15.6}, {"hydrogen_bonds_given_to_the_outer_waters": 1, "hydrogen_bonds_taken_from_them": 2, "ωB97M-V_charge_on_them_e": -0.24, "ωB97M-V_chemical_potential_less_that_with_no_outer_waters_kJ_per_mol": 13.2}]}, {"species": "[Cu(C₂H₈N₂)(H₂O)₃]²⁺", "spin": "doublet", "spins_tried": ["doublet"], "ωB97M-V_⟨S²⟩": 0.752, "coordination_number": 5, "shape": "square pyramidal", "opposite_each_other": ["H₂O and amine N of C₂H₈N₂", "H₂O and amine N of C₂H₈N₂"], "bonds_to_the_centre": [{"donor": "amine N of C₂H₈N₂", "B3LYP-D4_lengths_Å": [2.013, 2.023], "ωB97M-V_bond_orders": [0.28, 0.28]}, {"donor": "H₂O", "B3LYP-D4_lengths_Å": [2.039, 2.055, 2.278], "ωB97M-V_bond_orders": [0.16, 0.16, 0.07]}], "ωB97M-V_charges_e": {"Cu": 1.38, "C₂H₈N₂": 0.38, "H₂O, on average": 0.08}, "ωB97M-V_spin_on_the_centre": 0.7, "most_positive_proton": {"on": "O", "ωB97M-V_charge_e": 0.441, "B3LYP-D4_bond_length_Å": 0.972}, "ωB97M-V_levels_eV": {"highest filled": -10.313, "lowest empty": -0.76}, "ωB97M-V_dipole_D": 2.38, "ωB97M-V_SMD_solvation_energy_kJ_per_mol": -863.6, "B3LYP-D4_zero_point_energy_kJ_per_mol": 495.6, "symmetry_number": 1, "searched": {"relaxations by the learned potential": 528, "constitutions ranked by DFT": 34, "forms that DFT began to relax": 10}, "other_forms": [{"form": "[Cu(C₂H₈N₂)(H₂O)₄]²⁺", "spin": "doublet", "shape": "octahedral", "donors": {"amine N of C₂H₈N₂": 2, "H₂O": 4}, "free_energy_above_it_with_no_outer_waters_kJ_per_mol": {"ωB97M-V": 2.8, "PBE0-D3(BJ)": 5.2, "r²SCAN-D4": 3.8, "LC-ωPBE-D3(BJ)": 7.5}}, {"form": "[Cu(C₂H₈N₂)(H₂O)₂]²⁺", "spin": "doublet", "shape": "square planar", "donors": {"amine N of C₂H₈N₂": 2, "H₂O": 2}, "free_energy_above_it_with_no_outer_waters_kJ_per_mol": {"ωB97M-V": 14.1, "PBE0-D3(BJ)": 12.0, "r²SCAN-D4": 15.4, "LC-ωPBE-D3(BJ)": 10.3}}], "B3LYP-D4_harmonic_wavenumbers_cm⁻¹": "42i 24 55 59 85 98 148 158 164 167 220 267 272 297 320 371 396 419 475 476 516 522 608 631 653 677 885 897 978 1009 1060 1077 1081 1134 1267 1296 1322 1379 1419 1457 1463 1575 1576 1578 1583 1591 3070 3072 3125 3136 3468 3469 3542 3544 3736 3738 3761 3807 3812 3837", "B3LYP-D4_atoms_Å": "Cu 0.000 0.000 0.000; N 1.505 -0.107 1.333; C 2.625 0.725 0.834; C 2.034 2.002 0.259; N 0.978 1.622 -0.710; H 1.797 -1.076 1.489; H 1.164 0.246 2.233; H 3.347 0.947 1.634; H 3.143 0.156 0.048; H 2.811 2.618 -0.218; H 1.562 2.595 1.056; H 0.349 2.405 -0.903; H 1.393 1.350 -1.608; O 0.775 -1.623 -1.399; O -1.654 0.398 -1.124; O -1.154 -1.404 0.960; H 0.453 -1.539 -2.310; H 1.742 -1.626 -1.479; H -2.240 -0.371 -1.224; H -1.493 0.725 -2.026; H -0.826 -2.307 0.816; H -1.206 -1.300 1.925", "forms_compared_with_outer_waters": {"about": "Each is from its own search, and as DFT left it. Their free energies are by ωB97M-V and the learned potential's vibrations, and are unsure by about 10 kJ/mol. ", "forms": [{"form": "[Cu(C₂H₈N₂)(H₂O)₃]²⁺", "spin": "doublet", "shape": "square pyramidal", "donors": {"amine N of C₂H₈N₂": 2, "H₂O": 3}, "free_energy_kJ_per_mol": 0}, {"form": "[Cu(C₂H₈N₂)(H₂O)₄]²⁺", "spin": "doublet", "shape": "octahedral", "donors": {"amine N of C₂H₈N₂": 2, "H₂O": 4}, "free_energy_kJ_per_mol": 6}]}, "its_clusters_with_outer_waters": [{"hydrogen_bonds_given_to_the_outer_waters": 8, "hydrogen_bonds_taken_from_them": 2, "ωB97M-V_charge_on_them_e": 0.42, "B3LYP-D4_bonds_to_the_centre_Å": {"amine N of C₂H₈N₂": [2.023, 2.04], "H₂O": [2.018, 2.041, 2.3]}, "ωB97M-V_chemical_potential_less_that_with_no_outer_waters_kJ_per_mol": -15.9}], "the_first_cluster's_B3LYP-D4_atoms_Å": "Cu 0.000 0.000 0.000; N 1.120 -0.256 1.665; C 2.255 0.688 1.637; C 1.744 2.017 1.104; N 1.028 1.755 -0.163; H 1.441 -1.220 1.771; H 0.485 -0.047 2.451; H 2.702 0.811 2.636; H 3.024 0.280 0.965; H 2.571 2.729 0.961; H 1.029 2.459 1.814; H 0.413 2.533 -0.411; H 1.686 1.638 -0.941; O 1.269 -1.187 -1.508; O -1.362 0.710 -1.309; O -1.129 -1.644 0.431; H 0.712 -1.709 -2.131; H 1.728 -0.508 -2.059; H -2.136 0.154 -1.577; H -0.964 1.046 -2.154; H -0.557 -2.386 0.801; H -1.806 -1.419 1.130; O -3.560 -0.699 -2.017; H -3.267 -1.640 -1.982; H -3.926 -0.553 -2.902; O -0.249 1.484 -3.647; H -0.534 2.317 -4.051; H -0.555 0.758 -4.257; O -2.415 -3.129 -1.450; H -2.010 -2.624 -0.698; H -3.131 -3.662 -1.073; O -0.972 -0.651 -5.114; H -0.814 -1.389 -4.475; H -1.916 -0.698 -5.330; O -4.650 0.253 0.349; H -4.583 1.220 0.313; H -4.321 -0.059 -0.526; O -1.026 0.585 3.534; H -1.091 0.381 4.479; H -1.777 0.105 3.118; O -0.366 -2.586 -3.258; H 0.034 -3.384 -3.636; H -1.139 -2.901 -2.744; O 2.305 0.944 -2.858; H 1.451 1.221 -3.272; H 2.938 0.855 -3.586; O 2.763 -2.644 0.235; H 3.329 -3.283 -0.223; H 2.307 -2.132 -0.479; O 0.390 -3.664 1.202; H 1.292 -3.384 0.912; H 0.108 -4.320 0.523; O -2.985 -0.841 2.167; H -3.483 -1.513 2.658; H -3.637 -0.412 1.548; O -0.469 -5.259 -0.907; H -1.159 -4.638 -1.215; H -0.944 -6.076 -0.694"}], "notes_on_the_results": {"doubts": ["C₂H₈N₂: In a cluster with outer waters: It has an imaginary wavenumber of 102i cm⁻¹, which was counted as real, so it may not be a minimum."]}, "run_times": ["a search by a learned potential (OrbMol-v2, with a cheap continuum), with single points by B3LYP-D4 in C-PCM water in PySCF, 4 runs (3 to 28 atoms): 18 to 409 s each on 8 vCPUs (AMD EPYC).", "relaxation of the likeliest forms by B3LYP-D4 in C-PCM water, in PySCF, 2 runs (19 to 25 atoms): 121 to 597 s each on 8 vCPUs (AMD EPYC).", "a search by a learned potential (OrbMol-v2, with a cheap continuum), with single points and forces by B3LYP-D4 in C-PCM water in PySCF, 3 runs (19 to 28 atoms): 230 to 570 s each on 8 vCPUs (AMD EPYC).", "relaxation of the likeliest forms by B3LYP-D4 in C-PCM water, in PySCF, 2 runs (3 to 12 atoms): 17 to 76 s each on 4 vCPUs (AMD EPYC).", "vibrations by B3LYP-D4 in C-PCM water, in PySCF, 2 runs (3 to 12 atoms): 5 to 132 s each on 4 vCPUs (AMD EPYC).", "def2-TZVPD single points in PySCF, in four functionals in SMD water, and in ωB97M-V also in C-PCM and a vacuum, 14 runs (3 to 25 atoms): 11 to 859 s each on 4 vCPUs (AMD EPYC, Intel Xeon).", "vibrations by B3LYP-D4 in C-PCM water, in PySCF, 6 runs (13 to 25 atoms): 98 to 857 s each on 16 vCPUs (AMD EPYC, Intel Xeon).", "a search of outer waters by a learned potential (OrbMol-v2, with a cheap continuum), 8 runs (48 to 61 atoms): 456 to 1,569 s each on 32 vCPUs (AMD EPYC, Intel Xeon).", "relaxation with outer waters by B3LYP-D4 in C-PCM water, in PySCF, 7 runs (48 to 58 atoms): 734 to 1,930 s each on 16 vCPUs (AMD EPYC).", "vibrations with outer waters by B3LYP-D4 in C-PCM water, in PySCF, 16 runs (48 to 58 atoms): 1,394 to 2,006 s each on 32 vCPUs (AMD EPYC, Intel Xeon).", "def2-TZVPD single points in PySCF, in three functionals in SMD water, 6 runs (48 to 55 atoms): 549 to 1,498 s each on 16 vCPUs (AMD EPYC).", "relaxation of the likeliest forms by B3LYP-D4 in C-PCM water, in PySCF (28 atoms): 1,015 s on 16 vCPUs (AMD EPYC).", "relaxation with outer waters by B3LYP-D4 in C-PCM water, in PySCF (61 atoms): 1,069 s on 32 vCPUs (AMD EPYC).", "def2-TZVPD single points in PySCF, in three functionals in SMD water, 2 runs (58 to 61 atoms): 1,078 to 1,087 s each on 32 vCPUs (AMD EPYC, Intel Xeon)."]}